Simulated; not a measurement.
{"formula": "Ba3Fe2TiO9", "space_group": "P6_3mc", "property": "refractive index and optical absorption", "method": {"name": "r²SCAN+U by independent particles, moved to HSE06's gap, without excitons, local fields, phonons or spin–orbit coupling", "program": "dft", "known_error": "We have no test on magnets, and in our tests on 54 other crystals with direct gaps over 1.2 eV, it missed the refractive index measured below the gap by 3% on average."}, "notes": ["In a magnet one shift for all transitions is crude, and those within an ion's own shell, which colour many such crystals, are missing.", "The onsets share the error of HSE06's gap. In our tests on 44 magnetic insulators of 3d metals, HSE06 missed the measured gap, mostly an edge of absorption, by 0.7 eV on average, and was usually too wide.", "The remaining notes are on the crystal's structure and ground state.", "In our tests on oxides, the gap in r²SCAN with a U missed measured ones by 0.5 eV on average, and was about as often too wide as too narrow.", "r²SCAN+U can choose the wrong magnetic order, or give one to a crystal that really has none."], "caution": "Some of these results are doubtful; see the notes after them.", "structure": {"cell": {"a": 5.699, "c": 13.914}, "sites": [["Ba", "2a", 0, 0, 0], ["Ba", "2b", "1/3", "2/3", 0.1519], ["Ba", "2b", "1/3", "2/3", 0.8338], ["Fe", "2a", 0, 0, 0.247], ["Fe", "2b", "1/3", "2/3", 0.5906], ["Ti", "2b", "1/3", "2/3", 0.3972], ["O", "6c", 0.1672, 0.8328, 0.3314], ["O", "6c", 0.1723, 0.8277, 0.6662], ["O", "6c", 0.48, 0.52, 0.5038]], "relaxed_in": "r²SCAN+U (U = 2.5 eV on Fe and 1.4 eV on Ti)", "starting_structure": "a calculated one from the Materials Project"}, "values": {"refractive_index_at_long_wavelengths": 2.53, "electronic_permittivity": 6.4, "refractive_index_at_589_nm": 3.3, "refractive_index_at_589_nm_by_polarisation": {"across c": 3.4, "along c": 3.09}, "birefringence_at_long_wavelengths": 0.024, "birefringence_at_589_nm": 0.307, "abbe_number": null, "onset_of_direct_absorption_at_1_per_μm_eV": 2.02, "onset_above_band_gap_eV": 0.11, "onset_of_direct_absorption_at_10_per_μm_eV": 2.19, "direct_absorption_at_589_nm_per_μm": 2.0, "efficiency_of_an_ideal_solar_cell_0.5_μm_thick_by_direct_absorption_percent": 21.0}, "ground_state": {"method": "r²SCAN+U", "program": "dft", "energy_above_hull_meV_per_atom": 10, "magnetic_order": "antiferromagnetic"}, "notes_on_the_results": {"notes": ["Every transition is moved up by 0.91 eV, which makes the least direct gap 1.97 eV, as in HSE06. The band gap in HSE06 is 1.91 eV, and without phonons nothing is absorbed between the two.", "The transition across r²SCAN+U's least direct gap, at M, is weak: its Kane energy 2|p|²/m is 0.02 eV, as a mean over polarisations (0.03 across c and 0.00 along c). No transition at that point up to 3.0 eV higher has a mean Kane energy of 1 eV.", "Some polarisation reaches 1 per μm at 2.00 eV, and at 2.16 eV all of them do, a spread of 0.16 eV. By axis, it is first reached at 2.00 eV across c and 2.16 eV along c.", "Up to 9 eV, the mean ε₂, smoothed, has 5 peaks, of which the lowest in energy and the most prominent are 4.5 at 2.3 eV, 7.7 at 2.8 eV, 5.8 at 4.0 eV and 3.3 at 5.9 eV.", "Light of 589 nm lies above the direct gap, so the index there is the real part of a complex one, which we haven't tested and which can change fast with the wavelength. The mean index rises by 0.0717 from 656 to 486 nm, for an Abbe number of 32.3, which doesn't count, since the crystal absorbs at or near those wavelengths.", "Sunlight (AM1.5G) offers 16.7 mA/cm² above the band gap of 1.91 eV, of which a film 500 nm thick on a mirror, with no reflection at its front, absorbs 14.2 by direct transitions. With only the radiative loss of a perfect absorber with that gap, a film's efficiency would be 21.0%."]}, "run_times": {"this_property": ["HSE06 single point with band energies (30 atoms, 32 k-points, bands at 2 k-points, spin-polarised): 3.6 min on 16 vCPUs (AMD EPYC).", "r²SCAN+U single point with independent-particle optics, 2 runs (30 atoms, 147 k-points, spin-polarised): 89 s (1 k-point for the optics, 98 empty bands) and 47 min (146 empty bands) on 16 vCPUs (AMD EPYC).", "Together these used 14 vCPU-hours."]}}